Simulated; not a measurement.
{"formula": "Hf3V8Mo", "space_group": "R3m", "property": "electric field gradients and quadrupole couplings", "method": {"name": "r²SCAN", "program": "dft", "known_error": "In our tests on 74 crystals, none a known magnet or with a U, 83 quadrupole couplings lay typically 10% from the measured ones, but small ones can be far off, and in four salts with nearly degenerate d orbitals Fe's Mössbauer splittings were mostly 1.6 to 3 times too large."}, "notes": ["The gradients are for atoms at rest. Vzz is the tensor's principal value of largest size. A coupling is the size of eQVzz/h, for the isotope's tabulated quadrupole moment Q (Stone, IAEA, INDC(NDS)-0833, 2021). A site's number counts its element's sites in the structure's order.", "Spin–orbit coupling is left out, which can move the gradients at and beside Hf. In our tests it moved some heavy elements' by next to nothing, and Bi's in Bi₂Se₃ by over half.", "The gradients are those of the magnetic state, whose order, uneven filling of the orbitals or slight distortion can give a site a gradient or an asymmetry that the structure's symmetry forbids. Where it makes a site's atoms differ, the largest is given. An NQR line leaves out the hyperfine field of that order, which would split it.", "The remaining notes are on the crystal's structure and ground state.", "A non-collinear magnetic order, of which none was calculated, may be lower.", "r²SCAN can give a metal moments that are too large, or that the real one lacks, and can choose the wrong order."], "caution": "Some of these results are doubtful; see the notes after them.", "structure": {"cell": {"a": 5.08, "c": 25.276}, "sites": [["Hf", "3a", 0, 0, 0], ["Hf", "3a", 0, 0, 0.1262], ["Hf", "3a", 0, 0, 0.5041], ["V", "3a", 0, 0, 0.3133], ["V", "3a", 0, 0, 0.8151], ["V", "9b", 0.1647, 0.8353, 0.9003], ["V", "9b", 0.1682, 0.8318, 0.3942], ["Mo", "3a", 0, 0, 0.6271]], "relaxed_in": "r²SCAN", "starting_structure": "a calculated one from the Alexandria database"}, "values": {"sites": {"Hf1": {"Vzz_1e21_V_per_m2": -0.02}, "Hf2": {"Vzz_1e21_V_per_m2": -6.49, "asymmetry": 0.0, "isotope": "177Hf", "quadrupole_coupling_size_MHz": 529, "highest_NQR_line_MHz": 113}, "Hf3": {"Vzz_1e21_V_per_m2": -6.77, "asymmetry": 0.0, "isotope": "177Hf", "quadrupole_coupling_size_MHz": 552, "highest_NQR_line_MHz": 118}, "V1": {"Vzz_1e21_V_per_m2": 3.48, "asymmetry": 0.0, "Vzz_axis": "along c", "isotope": "51V", "quadrupole_coupling_size_MHz": 4.38, "highest_NQR_line_MHz": 0.938}, "V2": {"Vzz_1e21_V_per_m2": -0.89, "asymmetry": 0.0, "Vzz_axis": "along c", "isotope": "51V", "quadrupole_coupling_size_MHz": 1.12, "highest_NQR_line_MHz": 0.241}, "V3": {"Vzz_1e21_V_per_m2": 1.73, "asymmetry": 0.19, "Vzz_axis": "at 39° to its shortest bond (to V)", "isotope": "51V", "quadrupole_coupling_size_MHz": 2.17, "highest_NQR_line_MHz": 0.463}, "V4": {"Vzz_1e21_V_per_m2": 1.62, "asymmetry": 0.73, "Vzz_axis": "at 31° to its shortest bond (to V)", "isotope": "51V", "quadrupole_coupling_size_MHz": 2.04, "highest_NQR_line_MHz": 0.412}, "Mo": {"Vzz_1e21_V_per_m2": -2.09, "asymmetry": 0.0, "isotope": "95Mo", "quadrupole_coupling_size_MHz": 1.11, "highest_NQR_line_MHz": 0.334}}}, "ground_state": {"method": "r²SCAN", "program": "dft", "energy_above_hull_meV_per_atom": 63, "magnetic_order": "ferromagnetic"}, "notes_on_the_results": {"notes": ["By Löwdin's projections, V1's d orbitals hold 4.03 electrons, and dxy + dx²−y² − (dxz + dyz)/2 − dz² is −0.24, with z along the axis of Vzz; V3's d orbitals hold 4.01 electrons, and dxy + dx²−y² − (dxz + dyz)/2 − dz² is −0.18, with z along the axis of Vzz; V4's d orbitals hold 4.02 electrons, and dxy + dx²−y² − (dxz + dyz)/2 − dz² is −0.15, with z along the axis of Vzz. These counts move charge from anions to cations, so they compare only between sites with like neighbours, and to about 0.03 electron. A positive imbalance makes Vzz more positive, but uneven p orbitals, which aren't counted, often outweigh it.", "At Hf1, Hf2, Hf3 and Mo, a coarser mesh of k-points may change the gradient by up to a quarter, or by 0.04 × 10²¹ V/m² where it is small.", "At Hf1 the asymmetry comes out as 0.00, and 177Hf's coupling and highest NQR line as 1.96 and 0.42 MHz. Only Vzz is given as a value, and it shows only that the gradient is near zero, since in a metal so small a one may be mostly the k-mesh's noise."]}, "run_times": {"this_property": ["r²SCAN single point with electric field gradients, 2 runs (12 atoms, spin-polarised): 62 s (500 k-points) and 2.8 min (1,323 k-points) on 16 vCPUs (Intel Xeon).", "r²SCAN single point (12 atoms, 512 k-points, spin-polarised): 1.9 min on 16 vCPUs (Intel Xeon).", "Together these used 91 vCPU-minutes."]}}